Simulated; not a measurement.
{"formula": "CoNiIr4", "space_group": "Cmc2_1", "property": "relaxed structure and formation energy", "method": {"name": "r²SCAN", "program": "our DFT code", "known_error": "On magnetic metals in our tests, it missed measured formation enthalpies by 0.08 eV per atom and volumes by 2% on average. Its competing phases and elements may have used any of our builds. Put on one zero, their energies agreed within 0.13 meV per atom in nine of ten, but about one magnetic run in fifty ended in another state."}, "notes": ["A learned potential took the relaxation's first steps, and DFT finished it. No distortion of lower symmetry was looked for, except any that an order of spins or orbitals brings, so the crystal may be unstable against one.", "The values with spin–orbit coupling rest on a further run, with no atom moved and the spins started along c. All the others leave it out. In our tests on six compounds, our DFT code and VASP differed by 0.01 eV per atom on average in the coupling's effect on the formation energy.", "The hull is built from a list of measured and predicted phases of these elements, in the same method. Most of those were relaxed by a learned potential and then loosely by DFT, which in a few left the potential's cell as it was.", "In our tests the cohesive energies of 22 transition metals missed by 0.4 eV per atom on average, and a compound carries its elements' errors in proportion.", "The states at the Fermi level are averaged over about 0.1 eV.", "A label such as Ir1 counts that element's sites, in the structure's order.", "The formation energy is relative to ferromagnetic fcc Co (lower in r²SCAN than its usual form), ferromagnetic fcc Ni and fcc Ir.", "Our list of phases has no other structure of this formula, so none was compared.", "r²SCAN puts the magnetic metals Cr, Fe and Co too low in energy beside many of their compounds, so one that has been made can seem unstable, most of all where that element is among its competing phases. In our tests, the formation energies of CoSb, Co₂P, Zr₂Co, HfCo₂, FeGe, FeSi and Cr₃Si lay about 0.1 to 0.2 eV per atom above measured ones, but those of Pt's alloys with Cr or Fe (CrPt₃, FePt, FePt₃ and Fe₃Pt) lay about as far below.", "r²SCAN can give a metal moments that are too large, or that the real one lacks, and can choose the wrong order."], "values": {"formation_energy_eV_per_atom": 0.048, "energy_above_hull_meV_per_atom": 57, "cohesive_energy_eV_per_atom": 6.26, "band_gap_eV": 0.0, "states_at_fermi_level_per_eV_per_atom": 1.1, "unenhanced_sommerfeld_coefficient_mJ_per_K2_per_mol_of_atoms": 2.6, "density_g_per_cm3": 18.62, "volume_Å3_per_atom": 13.18, "magnetic_order": "antiferromagnetic", "kind_of_order_is_decided_in_this_method": true, "net_moment_μB_per_formula_unit": 0.0, "formation_energy_with_spin_orbit_eV_per_atom": 0.035, "band_gap_with_spin_orbit_eV": 0.0, "states_at_fermi_level_with_spin_orbit_per_eV_per_atom": 1.1, "dimensions_of_bonding": 3, "is_polar": true, "nearest_neighbours_Å": {"Co–Ir": 2.61, "Ir–Ir": 2.61, "Ni–Ir": 2.62}, "neighbours": {"Co": "9 Ir at 2.61 to 2.67 Å and 3 Ni at 2.67 Å [cuboctahedron]", "Ni": "9 Ir at 2.62 to 2.67 Å and 3 Co at 2.67 Å [cuboctahedron]", "Ir1": "2 Ni at 2.62 Å, 2 Co at 2.64 and 2.65 Å and 8 Ir at 2.66 to 2.69 Å [cuboctahedron]", "Ir2": "7 Ir at 2.61 to 2.69 Å, 2 Co at 2.61 Å and 3 Ni (1 at 2.62 and 2 at 2.67 Å) [cuboctahedron]", "Ir3": "7 Ir at 2.61 to 2.68 Å, 2 Ni at 2.63 Å and 3 Co (1 at 2.63 and 2 at 2.67 Å) [cuboctahedron]", "Ir4": "2 Co at 2.63 Å, 2 Ni at 2.64 Å and 8 Ir (2 at 2.66, 3 at 2.67 and 3 at 2.68 Å) [cuboctahedron]"}, "shortest_distances_of_other_pairs_Å": {"Co–Co": 3.75, "Ni–Ni": 3.75}, "lowest_mixture_of_other_formulas": [{"formula": "Ir", "share_of_atoms": 0.556}, {"formula": "Co3Ni", "space_group": "P6_3/mmc", "share_of_atoms": 0.222, "formation_energy_eV_per_atom": -0.021, "structure_is_from": "the Materials Project"}, {"formula": "NiIr", "space_group": "I4_1/amd", "share_of_atoms": 0.222, "formation_energy_eV_per_atom": -0.021, "structure_is_from": "Alexandria"}], "energy_above_that_mixture_meV_per_atom": 57}, "structure": {"cell": {"a": 3.75, "b": 11.136, "c": 7.573}, "sites": [["Co", "4a", 0, 0.1653, 0], ["Ni", "4a", 0, 0.3342, 0.2497], ["Ir", "4a", 0, 0.0009, 0.7498], ["Ir", "4a", 0, 0.1712, 0.4995], ["Ir", "4a", 0, 0.3308, 0.7514], ["Ir", "4a", 0, 0.4997, 0.5002]], "relaxed_in": "r²SCAN", "before_relaxation": {"source": "a calculated one from the Alexandria database", "space_group": "Cmc2_1", "cell": {"a": 3.772, "b": 11.188, "c": 7.623}, "sites": [["Co", "4a", 0, 0.1659, 0], ["Ni", "4a", 0, 0.3339, 0.245], ["Ir", "4a", 0, 0.002, 0.7471], ["Ir", "4a", 0, 0.1714, 0.4953], ["Ir", "4a", 0, 0.3307, 0.7479], ["Ir", "4a", 0, 0.4965, 0.4967]]}}, "run_times": {"relaxation_and_ground_state": ["The learned potential PET-OMat, first guess at the structure, which DFT may not use (12 atoms): 11 s on 4 vCPUs (Intel Xeon).", "Our DFT code, r²SCAN single point, 2 runs (12 atoms): 22 s (72 k-points, spin-polarised) and 24 s (288 k-points, light settings) on 4 vCPUs (AMD EPYC).", "Our DFT code, r²SCAN single point, 17 runs (spin-polarised): from 15 s (12 atoms, 324 k-points, light settings) to 2.6 min (48 atoms, 72 k-points, light settings) on 16 vCPUs, summing to 15 min.", "Our DFT code, r²SCAN relaxation, 6 runs (spin-polarised): from 44 s (12 atoms, 240 k-points, 5 steps) to 1.7 min (24 atoms, 320 k-points, 4 steps) on 16 vCPUs, summing to 7.2 min.", "Our DFT code, r²SCAN single point with band energies (24 atoms, 320 k-points, bands at 162 k-points, spin-polarised): 2.2 min on 16 vCPUs (AMD EPYC).", "Our DFT code, r²SCAN single point with density of states (24 atoms, 72 k-points, 576-point k-mesh for the density of states, spin-polarised): 64 s on 16 vCPUs (AMD EPYC).", "Our DFT code, r²SCAN+SOC single point with density of states (24 atoms, 72 k-points, 576-point k-mesh for the density of states): 4.4 min on 16 vCPUs (Intel Xeon).", "Together these used 8.0 vCPU-hours."]}}